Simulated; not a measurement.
{"formula": "Ba4Cu3Ge20", "space_group": "Pm-3n", "property": "relaxed structure and ground state", "method": {"name": "LAK", "program": "VASP 6.6.1", "in_general": "The crystal is relaxed with density functional theory in VASP, a plane-wave PAW code, using LAK, a meta-GGA functional, with spin. DFT starts from a learned potential's guess (PET-MAD or PET-OMat) where that lies near the starting structure, and from the starting structure too where the guess goes far. A few collinear magnetic orders are tried wherever a moment survives, and the relaxation keeps the starting symmetry unless such an order lowers it. All this is at 0 K, for perfectly ordered crystals, without zero-point energy, spin–orbit coupling, a Hubbard U or long-range dispersion forces. VASP gives the energies, forces and stresses, and our own optimiser moves the atoms and the cell, with the stress corrected for the finite cutoff."}, "values": {"volume_Å3_per_atom": 23.91, "density_g_per_cm3": 5.64, "formation_energy_eV_per_atom": -0.228, "band_gap_eV": 0.0, "magnetic_order": "none"}, "structure": {"cell": {"a": 10.89}, "sites": [["Ba", "2a", 0, 0, 0], ["Ba", "6c", 0.25, 0, 0.5], ["Cu", "6d", 0.25, 0.5, 0], ["Ge", "16i", 0.183, 0.183, 0.183], ["Ge", "24k", 0, 0.1191, 0.3156]], "relaxed_in": "LAK", "starting_structure": "a measured one from the Crystallography Open Database", "before_relaxation": {"space_group": "Pm-3n", "cell": {"a": 10.676}, "sites": [["Ba", "2a", 0, 0, 0], ["Ba", "6c", 0.25, 0, 0.5], ["Cu", "6d", 0.25, 0.5, 0], ["Ge", "16i", 0.1832, 0.1832, 0.1832], ["Ge", "24k", 0, 0.1194, 0.3148]]}}, "measured": ["Measured at an unlisted temperature: a = 10.676 Å (Johnsen et al., Chemistry of Materials 18, 4633, 2006; COD 4002394). The relaxed volume is 6.1% larger. In the measured cell, the relaxed fractional coordinates put every atom within 0.01 Å of its measured place."], "notes_on_the_results": {"notes": ["Relaxed Ba₄Cu₃Ge₂₀: space group Pm-3n, 54 atoms in the primitive cell, 23.91 Å³ per atom, 5.64 g/cm³", "Neighbours: Ba1 has 20 Ge (8 at 3.45 and 12 at 3.67 Å). Ba2 has 20 Ge (8 at 3.62, 8 at 4.05 and 4 at 4.21 Å) and 4 Cu at 3.85 Å. Cu has 4 Ge at 2.46 Å and 4 Ba at 3.85 Å. Ge1 has 4 Ge (1 at 2.53 and 3 at 2.56 Å), 4 Ba (1 at 3.45 and 3 at 4.05 Å) and 3 Cu at 4.05 Å [6 more Ge at 3.99 to 4.07 Å]. Ge2 has 1 Cu at 2.46 Å, 3 Ge (2 at 2.56 and 1 at 2.59 Å) and 4 Ba (2 at 3.62, 1 at 3.67 and 1 at 4.21 Å) [7 more Ge at 4.02 to 4.11 Å].", "Formation energy: −0.228 eV per atom, from bcc Ba (space group Im-3m), fcc Cu (space group Fm-3m) and Ge (space group Fd-3m).", "Magnetism: no moments survive from a start with parallel spins.", "Band gap (LAK): none, so it is a metal. Its Fermi level lies about 0.1 eV below a gap of about 0.5 eV, with 2 holes between them for every 54 atoms. The density of states at the Fermi level, averaged over about 0.1 eV, is 0.32 per eV per atom."]}, "run_times": {"this_calculation": ["The learned potential PET-MAD, first guess at the structure, which DFT may not use (54 atoms): 14 s on 4 vCPUs (AMD EPYC).", "VASP, LAK single point, 2 runs (54 atoms): 20 min (4 k-points, spin-polarised, light settings) and 71 min (54 k-points) on 16 vCPUs (AMD EPYC).", "The learned potential PET-OMat, finite-difference Hessian to precondition DFT's relaxation (54 atoms): 10 s on 4 vCPUs (AMD EPYC).", "VASP, LAK relaxation (54 atoms, 3×3×3 k-mesh, 5 steps): 51 min on 16 vCPUs (AMD EPYC).", "VASP, LAK single point with band energies (54 atoms, 54 k-points, bands at 26 k-points): 2.3 h on 16 vCPUs (Intel Xeon).", "Together these used 75 vCPU-hours."]}}